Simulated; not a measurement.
{"formula": "La2MgRuC", "space_group": "P4/mmm", "property": "electric field gradients and quadrupole couplings", "method": {"name": "r²SCAN", "program": "dft", "known_error": "In our tests on 74 crystals, 83 quadrupole couplings of various elements lay typically 10% from the measured ones, and within 25% four times in five, though small ones can be far off."}, "notes": ["The gradients are for atoms at rest. Vzz is the tensor's principal value of largest size. A coupling is the size of eQVzz/h, for the isotope's tabulated quadrupole moment Q (Stone, IAEA, INDC(NDS)-0833, 2021)."], "caution": "Some of these results are doubtful; see the notes after them.", "values": {"sites": {"La": {"Vzz_1e21_V_per_m2": -28.4, "asymmetry": 0.5, "Vzz_axis": "at right angles to c (towards a neighbouring C)", "isotope": "139La", "quadrupole_coupling_size_MHz": 141, "highest_NQR_line_MHz": 29.5}, "Mg": {"Vzz_1e21_V_per_m2": -0.86, "asymmetry": 0.0, "isotope": "25Mg", "quadrupole_coupling_size_MHz": 4.15, "highest_NQR_line_MHz": 1.24}, "Ru": {"Vzz_1e21_V_per_m2": -24.8, "asymmetry": 0.0, "isotope": "101Ru", "quadrupole_coupling_size_MHz": 276, "highest_NQR_line_MHz": 82.8}, "C": {"Vzz_1e21_V_per_m2": -3.82, "asymmetry": 0.0}}}, "structure": {"cell": {"a": 5.418, "c": 3.933}, "sites": [["La", "2e", 0, 0.5, 0.5], ["Mg", "1a", 0, 0, 0], ["Ru", "1c", 0.5, 0.5, 0], ["C", "1d", 0.5, 0.5, 0.5]], "relaxed_in": "r²SCAN", "starting_structure": "a calculated one from the Alexandria database"}, "ground_state": {"method": "r²SCAN", "program": "dft", "energy_above_hull_meV_per_atom": 74, "magnetic_order": "none"}, "notes_on_the_results": {"notes": ["At Mg, Ru and C, a coarser mesh of k-points may change the gradient by up to a quarter, or by 0.04 × 10²¹ V/m² where it is small."]}, "run_times": {"this_property": ["r²SCAN single point with electric field gradients, 2 runs (5 atoms): 17 s (1,568 k-points) and 27 s (3,388 k-points) on 4 vCPUs (AMD EPYC)."]}}